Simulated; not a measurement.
{"formula": "Ta3N5", "space_group": "Cmcm", "property": "the gap and the moments in a hybrid functional", "method": {"name": "a hybrid functional, starting from the crystal as relaxed in r²SCAN", "program": "dft", "settings": {"hybrid": "r2SCAN0"}, "run_in": "r²SCAN0", "as_run": ["The DFT code calculated the crystal as relaxed in r²SCAN, with no atom moved, in r²SCAN0, which has 25% exact exchange at every range, with the rest of exchange and correlation from r²SCAN."], "in_general": "Bands and any moments are made self-consistent in the hybrid from the ground state's magnetic order, with atoms held and without spin–orbit coupling. The less a crystal screens, the more exact exchange it needs. In our tests against 125 nonmagnetic solids' measured gaps, HSE06 was mostly nearer where PBE0 gave under 5 eV, which averaged 0.5 too wide. PBE0 was nearer above. Beyond 6.5 eV both fell short. The DFT code gives the levels and the moments, and our own scripts find the band edges among them."}, "notes": ["The DFT code calculated the crystal as relaxed in r²SCAN, with no atom moved, in r²SCAN0, which has 25% exact exchange at every range, with the rest of exchange and correlation from r²SCAN."], "values": {"band_gap_by_r²SCAN0_in_eV": 3.21}, "structure": {"cell": {"a": 3.873, "b": 10.261, "c": 10.296}, "sites": [["Ta", "4c", 0, 0.1968, 0.25], ["Ta", "8f", 0, 0.1333, 0.56], ["N", "4c", 0, 0.763, 0.25], ["N", "8f", 0, 0.047, 0.1188], ["N", "8f", 0, 0.3079, 0.0741]], "relaxed_in": "r²SCAN", "starting_structure": "a measured one from the Crystallography Open Database"}, "notes_on_the_results": {"notes": ["Band gap (r²SCAN0): 3.21 eV, indirect, from a point near k = (0.29, 0, 0) to the zone-boundary point k = (0, 1, 0). The least direct gap is 3.41 eV, at a point near k = (0, 0.5, 0). r²SCAN's own gap is 1.60 eV, and its least direct gap is 1.84 eV. Here k is in the reciprocal axes of the conventional cell."]}, "run_times": {"this_calculation": ["r²SCAN0 single point with band energies (16 atoms, 81 k-points, bands at 10 k-points): 2.7 min on 16 vCPUs (AMD EPYC)."]}}